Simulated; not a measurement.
{"material": "amorphous Ge₂₅In₁₆Sb₁₁Se₄₈", "family": "infrared chalcogenide glasses", "design": {"base": "Se", "second": "Ge", "second_percent": 25, "third": "In", "third_percent": 16, "fourth": "Sb", "fourth_percent": 11}, "nominal_atomic_percent": {"Ge": 25.0, "In": 16.0, "Sb": 11.0, "Se": 48.0}, "method": "One cell of this glass, which learned potentials quenched from the melt and DFT then relaxed. One cell's values scatter about the glass's. The melts were cooled under a load, which was chosen to bring six trial glasses near their measured densities. So fast a quench leaves more disorder than a real glass has, and the composition may really crystallise or unmix. VASP then calculated the cells in r²SCAN+rVV10 at one k-point, without spin. A cell counts as relaxed if no force is over 0.15 eV/Å. A learned potential proposes how the ions follow a strain or a field, and directions in which it slides are pinned. That can leave one cell's modulus a fifth too high. The moduli are Voigt's averages, an upper bound. Neighbours are counted within 0.4 Å of the sum of their covalent radii but not across four-membered rings, and their means are over the atoms. The mean bond length averages each kind of bond's median. The formation energy is from the elements' crystals and molecules, whose runs had their own cutoff and k-meshes, with no correction. The electrons' responses are plain r²SCAN's. The spectrum is of independent electrons on a finer mesh, with the empty bands raised by HSE06's shift. Tauc's line is fitted where α is 100,000 to 400,000 per cm. The index is at 1550 nm, from that spectrum alone. The index leaves out the defects' absorption, below the Tauc gap or under 0.25 eV in r²SCAN. A nearly gapless cell's index can be a fifth from the others'.", "check_against_measurements": {"summary": "Against measurements on chalcogenide films and glasses, this method's mean error, and its root-mean-square error in a change, were: density 3% low and 4% (32 cases, and 1 with no value); Young's modulus 14% low and 20% (32 cases); index 7% high and 11% (18 cases); dielectric constant κ 4% high and 24% (8 cases, and 2 with no value); Tauc gap 22% low and 29% (27 cases). Over amorphous materials of all sorts, they were 1% high and 2% for 50 bond lengths, and 1% high and 13% for 53 coordination numbers. Between like materials the Tauc gap did no better than predicting no change. There were too few cases to judge dielectric constant κ. No formation energy or thermal conductivity was compared.", "properties": {"density": {"bar": "met", "least_change_taken_as_resolved": "10%"}, "Young's modulus": {"bar": "missed, with an error in a change of 20%, against a bar of 13% and 44% for predicting no change", "least_change_taken_as_resolved": "22%"}, "refractive index": {"bar": "missed, with an error in a change of 11%, against a bar of 3.5% and 22% for predicting no change", "least_change_taken_as_resolved": "13%"}, "mean bond length": {"bar": "missed, with an error in a change of 2.7% among films, against a bar of 2% and 22% for predicting no change", "least_change_taken_as_resolved": "4%"}, "mean coordination number": {"bar": "missed, with an error in a change of 13% (15% among films), against a bar of 10% and 69% for predicting no change", "least_change_taken_as_resolved": "17%"}}, "failed": {"Tauc gap, between like materials": "an error in a change of 29%, against a bar of 9% and 24% for predicting no change"}}, "atoms_in_the_cell": {"Ge": 24, "In": 15, "Sb": 11, "Se": 46}, "density_g_per_cm3": 5.426, "youngs_modulus_gpa": 36.828, "mean_coordination": 3.312, "mean_bond_length_angstrom": 2.664, "formation_energy_ev_per_atom": -0.247, "refractive_index": 4.512, "tauc_gap_ev": 0.387, "bulk_modulus_gpa": 29.149, "shear_modulus_gpa": 14.281, "hse06_gap_between_levels_at_gamma_ev": 0.724, "failures": ["It gave no response to a field. Its ε∞ was very uneven or far too large, as a level in the gap can make it, and is left out."], "structure_from_the_learned_potential": {"cubic_cell_side_angstrom": 13.766, "positions_angstrom": {"Ge": [[12.224, 6.981, 11.596], [2.987, 12.065, 5.726], [2.314, 8.972, 2.861], [13.46, 13.738, 11.533], [6.571, 3.914, 10.922], [6.037, 11.114, 6.883], [1.336, 13.197, 4.066], [3.574, 4.552, 13.723], [8.863, 0.883, 11.175], [11.226, 6.522, 0.173], [1.014, 0.876, 7.771], [9.026, 5.644, 0.871], [9.79, 4.374, 2.933], [5.8, 4.593, 3.419], [6.489, 1.443, 10.988], [13.342, 5.994, 8.4], [0.34, 2.864, 4.383], [7.517, 2.117, 7.695], [11.859, 4.493, 4.536], [7.36, 2.19, 5.058], [10.447, 9.111, 5.282], [13.296, 9.285, 0.653], [9.038, 11.149, 4.498], [12.243, 10.736, 4.278]], "In": [[1.125, 3.256, 11.374], [9.149, 9.12, 9.493], [13.219, 10.162, 9.631], [2.788, 5.809, 5.074], [8.356, 5.483, 12.032], [12.523, 2.889, 8.212], [2.594, 13.296, 11.541], [11.321, 0.455, 4.258], [2.971, 4.611, 8.823], [6.084, 13.314, 3.278], [3.066, 8.461, 7.847], [5.405, 7.123, 0.564], [11.612, 2.002, 0.387], [10.1, 12.46, 7.988], [7.28, 1.309, 1.181]], "Sb": [[9.535, 5.476, 7.842], [9.2, 8.974, 13.667], [4.345, 10.212, 0.319], [6.101, 11.556, 12.238], [4.562, 11.836, 9.264], [8.281, 11.725, 0.28], [2.292, 12.175, 0.613], [5.174, 0.392, 12.98], [13.74, 5.949, 2.691], [10.002, 12.294, 11.783], [2.905, 8.679, 12.064]], "Se": [[4.332, 6.243, 7.255], [4.059, 9.831, 5.804], [3.47, 13.61, 2.397], [4.959, 3.003, 4.917], [4.476, 4.98, 11.272], [12.71, 4.534, 0.457], [7.624, 8.156, 11.74], [6.851, 4.272, 8.549], [5.978, 3.824, 1.145], [8.013, 7.63, 1.843], [10.914, 2.613, 5.848], [11.013, 9.971, 7.554], [5.815, 0.824, 8.797], [12.069, 13.121, 13.483], [11.748, 7.956, 2.114], [12.895, 12.595, 5.729], [7.98, 4.712, 4.556], [8.979, 13.264, 5.745], [8.166, 11.574, 9.572], [12.522, 2.22, 11.355], [1.033, 4.637, 6.875], [1.052, 7.747, 4.609], [1.195, 10.569, 11.604], [8.058, 7.567, 7.745], [9.647, 1.502, 8.916], [10.537, 5.408, 10.458], [2.149, 12.221, 8.025], [2.589, 2.001, 9.437], [11.52, 6.326, 6.114], [12.509, 12.734, 9.415], [1.445, 7.579, 0.87], [0.473, 8.467, 7.899], [4.841, 6.739, 3.5], [2.328, 2.481, 13.492], [1.234, 5.704, 10.503], [2.12, 1.397, 5.595], [11.243, 9.239, 11.16], [9.666, 1.973, 2.474], [6.952, 10.813, 3.394], [4.482, 9.226, 9.902], [9.226, 2.473, 12.911], [2.04, 4.124, 3.081], [10.658, 11.954, 2.757], [0.389, 10.76, 2.631], [5.135, 13.256, 5.9], [13.326, 1.252, 2.58]]}}, "structure_relaxed_by_dft": {"cubic_cell_side_angstrom": 13.719, "positions_angstrom": {"Ge": [[12.127, 6.853, 11.437], [3.039, 12.101, 5.818], [2.24, 9.087, 2.839], [13.521, 13.551, 11.648], [6.497, 3.836, 10.947], [6.217, 10.92, 6.474], [1.423, 13.188, 4.136], [3.623, 4.625, 0.035], [8.801, 0.844, 11.128], [11.226, 6.511, 0.137], [1.014, 0.765, 7.774], [9.037, 5.633, 0.869], [9.787, 4.386, 2.942], [5.764, 4.658, 3.467], [6.397, 1.348, 10.98], [13.207, 6.206, 8.353], [0.349, 2.841, 4.407], [7.494, 2.074, 7.658], [11.853, 4.516, 4.549], [7.366, 2.221, 5.008], [10.203, 9.045, 5.277], [13.289, 9.362, 0.587], [8.857, 11.115, 4.425], [12.146, 10.635, 4.367]], "In": [[1.227, 3.23, 11.423], [9.005, 9.05, 9.465], [13.233, 10.11, 9.628], [2.627, 5.868, 5.051], [8.283, 5.463, 12.013], [12.527, 2.737, 8.356], [2.732, 13.019, 11.079], [11.21, 0.453, 4.205], [2.851, 4.639, 8.791], [5.966, 13.381, 3.198], [3.189, 8.48, 7.842], [5.296, 7.199, 0.656], [11.6, 1.891, 0.431], [10.373, 12.494, 7.682], [7.165, 1.35, 1.091]], "Sb": [[9.362, 5.432, 7.737], [9.221, 9.031, 13.693], [4.264, 10.199, 0.424], [6.086, 11.45, 12.34], [5.388, 11.55, 9.111], [8.257, 11.773, 0.426], [2.181, 12.234, 0.508], [5.044, 0.328, 12.991], [13.676, 5.977, 2.624], [9.908, 12.203, 11.726], [3.041, 8.584, 12.037]], "Se": [[4.259, 6.142, 7.136], [4.016, 9.808, 5.705], [3.283, 13.632, 2.436], [4.928, 2.993, 4.888], [4.46, 5.019, 11.271], [12.654, 4.532, 0.508], [7.587, 8.195, 11.767], [6.77, 4.201, 8.571], [6.002, 3.937, 1.17], [7.993, 7.628, 1.839], [10.98, 2.627, 5.879], [10.825, 9.831, 7.521], [5.78, 0.766, 8.722], [11.89, 12.862, 13.426], [11.731, 7.985, 2.067], [12.603, 12.601, 5.893], [7.968, 4.772, 4.571], [8.818, 13.251, 5.622], [8.109, 11.551, 9.375], [12.584, 2.12, 11.47], [0.853, 4.66, 6.914], [0.932, 7.842, 4.574], [1.278, 10.441, 11.609], [7.887, 7.522, 7.693], [9.614, 1.475, 8.868], [10.376, 5.278, 10.278], [2.22, 12.232, 8.096], [2.608, 2.051, 9.422], [11.453, 6.36, 6.113], [12.577, 12.67, 9.494], [1.492, 7.621, 0.791], [0.561, 8.54, 7.798], [4.818, 6.804, 3.553], [2.46, 2.489, 13.552], [1.196, 5.714, 10.571], [2.191, 1.405, 5.651], [11.202, 9.15, 11.066], [9.583, 1.973, 2.501], [6.791, 10.824, 3.176], [4.751, 8.987, 9.851], [9.202, 2.402, 12.903], [2.017, 4.152, 3.08], [10.606, 11.808, 2.77], [0.347, 10.887, 2.57], [5.267, 13.218, 5.836], [13.273, 1.209, 2.549]]}}, "run_times": ["melt and quench on a learned NEP in LAMMPS, and an anneal on PET-MAD-S 1.6, 6 runs (96 to 104 atoms): 774 to 1,255 s each on 4 vCPUs (AMD EPYC, Intel Xeon).", "r²SCAN+rVV10 relaxation in VASP, 6 runs (96 to 104 atoms): 270 to 1,369 s each on 16 vCPUs (AMD EPYC, Intel Xeon).", "r²SCAN response to a field in VASP, 4 runs (96 to 104 atoms): 1,604 to 2,957 s each on 16 vCPUs (AMD EPYC, Intel Xeon).", "r²SCAN+rVV10 force constants in VASP, 4 runs (96 to 104 atoms): 416 to 665 s each on 16 vCPUs (AMD EPYC, Intel Xeon).", "r²SCAN+rVV10 elastic constants in VASP, 6 runs (96 to 104 atoms): 546 to 1,120 s each on 16 vCPUs (AMD EPYC, Intel Xeon).", "HSE06 levels in VASP, 4 runs (96 to 104 atoms): 100 to 249 s each on 16 vCPUs (AMD EPYC, Intel Xeon).", "r²SCAN optical spectrum in VASP, 4 runs (96 to 104 atoms): 271 to 400 s each on 16 vCPUs (AMD EPYC, Intel Xeon)."]}